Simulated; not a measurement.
{"formula": "YRh3", "space_group": "R-3m", "property": "plasma frequency and Fermi velocity", "method": {"name": "r²SCAN", "program": "The DFT code and BoltzTraP2 26.3.1", "known_error": "In our tests on 28 metals, its plasma frequencies missed the measured ones by 13% in the median and were mostly too high, most of all in the magnets Fe and FeSn, at 1.7 and 2.6 times the measured."}, "notes": ["BoltzTraP2 interpolated the bands from 290 irreducible k-points. The sums over the Fermi surface are at 300 K, without spin–orbit coupling. The plasma frequency is Drude's, unscreened. All electrons are taken to have one mean free path λ, which isn't calculated. Correlations that make electrons heavier are left out."], "caution": "The crystal's structure or ground state is in some doubt; see the notes after the results.", "structure": {"cell": {"a": 5.224, "c": 26.06}, "sites": [["Y", "3a", 0, 0, 0], ["Y", "6c", 0, 0, 0.1387], ["Rh", "3b", 0, 0, 0.5], ["Rh", "6c", 0, 0, 0.3328], ["Rh", "18h", 0.1667, 0.8333, 0.2511]], "relaxed_in": "r²SCAN", "starting_structure": "a calculated one from the Open Quantum Materials Database"}, "values": {"plasma_frequency_eV": 3.91, "rms_fermi_velocity_1e5_m_per_s": 3.32, "resistivity_times_mean_free_path_1e-16_ohm_m2": 11.6, "lowest_plasma_frequency_eV": 3.33, "highest_plasma_frequency_eV": 4.16, "resistivity_times_mean_free_path_along_best_axis_1e-16_ohm_m2": 10.8, "resistivity_times_mean_free_path_along_worst_axis_1e-16_ohm_m2": 13.4}, "ground_state": {"method": "r²SCAN", "program": "dft", "energy_above_hull_meV_per_atom": 6, "magnetic_order": "none"}, "notes_on_the_results": {"notes": ["The plasma frequency is 4.16 eV in the ab plane and 3.33 along c, with a root mean square of 3.91. On their own k-mesh, these sums have 0.91 states per eV and atom at the Fermi level.", "The resistivity times λ is 10.8 × 10⁻¹⁶ Ω m² in the ab plane and 13.4 along c, with a harmonic mean of 11.6.", "The remaining notes are on the crystal's structure and ground state.", "The crystal lies 6 meV per atom above another structure of this formula, one from the Materials Project in space group P6_3/mmc."]}, "run_times": {"this_property": ["r²SCAN single point with band energies (12 atoms, 256 k-points, bands at 48 k-points): 27 s on 4 vCPUs (Intel Xeon).", "r²SCAN single point with band energies, 4 runs (12 atoms, 256 k-points): from 17 s (bands at 132 k-points) to 17 s (bands at 320 k-points) on 16 vCPUs, summing to 68 s.", "BoltzTraP2, band interpolation and Boltzmann transport, 3 runs (12 atoms, 10 bands): from 3 s (48 irreducible k-points) to 4 s (290 irreducible k-points) on 4 vCPUs (AMD EPYC), summing to 10 s.", "Together these used 21 vCPU-minutes."]}}